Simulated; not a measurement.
{"subject": "Diffusion of one Co adatom on Ta(110) with Ti in a quarter of its top layer", "series": ["Adatoms on Ta(110) with Ti in a quarter of its top layer, in which the adatom changes", "Co adatoms on Ta(110), with a solute in a quarter of its top layer, in which the solute changes"], "substrate": "The cell has Ta₆₀Ti₄ and one adatom, in 11.37 × 11.37 Å at 109°, and is 22.4 Å high. It was cut from the bcc crystal (a = 3.281 Å in PBEsol), with close-packed rows along x, and its lowest 32 atoms are held. The added element's arrangement is a chosen model, p(2×2), and wasn't compared with others, such as mixed, clustered or misfitted ones. The clean slab was relaxed in each semilocal method, also from one random shake, which found nothing lower by over 0.02 eV. No other reconstruction was tried, whatever the real face does.", "method": {"PBEsol": "Plane-wave PAW in the DFT code, with a cutoff of 420 eV (the middle of a smooth one), 3 × 3 k-points centred on Γ, Gaussian smearing of 0.15 eV extrapolated to zero, and a dipole correction. Spin is collinear, with a free moment. Each site and saddle is converged to 0.03 eV/Å on DFT's own forces, and each saddle's DFT curvature along its path is negative or nearly zero, unless a doubt says otherwise. Forces had an SCF tolerance of 1e-6 eV an atom, which is looser than the default. Each energy had the default, and the program's search for lower electronic states. In a magnetic slab that search keeps the order of the slab's moments.", "r²SCAN+rVV10": "Converged in the same way at its own lattice constant (+0.4%), with a cutoff of 510 eV. Its points began at PBEsol's, and it had no search of its own for other sites or paths.", "RPBE": "Converged in the same way at its own lattice constant (+1.8%), with a cutoff of 420 eV. Its points began at PBEsol's, and it had no search of its own for other sites or paths.", "search": "The learned potential PET-OMat-S v1.0.0 and then PET-OMAD-S v1.0.0, corrected to this case's 37 PBEsol points, proposed the structures. From 13 unlike places it found 2 sites and traced 4 paths between sites, and 5 exchanges with one surface atom, of which DFT followed the lowest if it came within about 0.6 eV of the hops. Every energy here is DFT's, but which sites a saddle joins, and the stability of each point in other directions, rest on that corrected potential.", "left_out": "The energies have no zero-point or thermal part, and no spin–orbit coupling. The cell is neutral, and the surface has no defects but those named."}, "known_errors": ["No measurement on a strained, capped, alloyed or partly covered metal was compared. Against 87 measured barriers on flat faces, mostly of metals, r²SCAN+rVV10's median error is 26% (0.08 eV), more often too high than too low, which misses our mark of 20%. Between cases that share an adatom or a substrate and differ by over 0.1 eV, it has the right order in 169 of 186 pairs, with a mean error of 47% of the mean difference. The measurements have errors too, and those of different laboratories sometimes differ severalfold. On the 67 that all three have, the median errors are 25% in r²SCAN+rVV10, 26% in PBEsol and 19% in RPBE.", "Against 26 measured adsorption energies of metal atoms, nearly all on metals, r²SCAN+rVV10's median error is 26% (0.53 eV; always guessing the measured median gives 15%), and it binds too strongly in 21. That misses our mark of 10%.", "A harder search from other starts, begun on another potential, was made for 24 random cases of this sort. It changed none of 31 barriers by over 0.03 eV, and 2 more had a value in only one of the searches. Rearranged structures are only met by chance, and it met one over 0.1 eV below the usual search's lowest in 1 of those cases. In one its lowest site was 1.6 eV (20%) higher.", "In 15 random cases on flat metals, two more layers with a finer k-mesh and more vacuum changed barriers by a mean of 0.01 eV (2% of their mean size) and at most 0.03 eV, and adsorption energies by a mean of 0.04 eV (1% or less of their mean size) and at most 0.14 eV. In 1 case the larger cell gave no barrier. In one more the two cells' lowest sites were unlike structures, 2.8 eV apart.", "In 11 random cases on flat metals, a wider cell changed barriers by a mean of 0.01 eV (3% of their mean size) and at most 0.07 eV, and adsorption energies by a mean of 0.04 eV (1% of their mean size) and at most 0.11 eV. In one more the two cells' lowest sites were unlike structures, 1.1 eV apart."], "meanings": "An adsorption energy is from the clean slab and the free atom, and is negative where the atom binds. A barrier for hopping is the highest saddle on the lowest route that was found from the adatom's lowest site to a copy of it, less that site's energy. A structure counts as rearranged, and not as a site, if an atom of the slab has left its place, or if the adatom lies over 2 Å below where it would touch the slab from above (by covalent radii). In an exchange the adatom takes a surface atom's place, and that atom becomes the adatom. Its barrier also counts from the lowest site.", "doubts": ["Some of these results are doubtful; see the notes after them."], "energies_eV": {"barrier for hopping, in the easiest direction": {"PBEsol": 0.606, "r²SCAN+rVV10": 0.483, "RPBE": 0.533}, "barrier for exchange with a surface atom": {"PBEsol": 1.069, "r²SCAN+rVV10": 1.433, "RPBE": 1.292}, "adsorption energy": {"PBEsol": -5.651, "r²SCAN+rVV10": -4.632, "RPBE": -4.422}}, "agreement_between_methods": ["The barrier for hopping spans 0.123 eV among these 3 methods, or 23% of their mean size.", "The adsorption energy spans 1.229 eV among these 3 methods, or 25% of their mean size.", "Of the easiest hop and exchange, the easiest hop is lower in PBEsol, r²SCAN+rVV10 and RPBE.", "They agree on the sign of each energy that more than one of them gives."], "rates_per_second": {"about": "At 25, 100, 250 and 400 °C, for crossing one copy of that saddle from the site that its barrier counts from, by transition-state theory with no tunnelling or recrossing. Every method takes PBEsol's prefactors, which treat the adatom alone, on a held slab, as a quantum harmonic oscillator. The prefactors haven't been checked against measurements, and an error of 0.1 eV in a barrier changes a rate 49-fold at 25 °C and 5.6-fold at 400 °C.", "hopping, in the easiest direction": {"prefactor": "1.8e12, 1.8e12, 1.8e12, 1.8e12 (from vibrations of 1.8, 5.0 and 7.4 THz at the site, and 4.8 and 7.6 THz across the saddle)", "PBEsol": "1.1e2, 1.2e4, 2.7e6, 5.4e7", "r²SCAN+rVV10": "1.3e4, 5.5e5, 4.1e7, 4.5e8", "RPBE": "1.8e3, 1.2e5, 1.4e7, 1.9e8", "fastest_over_slowest": "1.2e2, 46, 15, 8.3"}, "exchange with a surface atom": {"prefactor": "1.8e12, 1.8e12, 1.8e12, 1.8e12 (assumed to be that for hopping in the easiest direction, so these rates may be tenfold off or more)", "PBEsol": "1.6e-6, 6.7e-3, 9.3e1, 1.8e4", "r²SCAN+rVV10": "1.1e-12, 8.2e-8, 2.9e-2, 3.4e1", "RPBE": "2.7e-10, 6.6e-6, 6.6e-1, 3.9e2", "fastest_over_slowest": "1.4e6, 8.2e4, 3.2e3, 5.3e2"}}, "routes_in_PBEsol": {"barrier for hopping, in the easiest direction": "Routes of this height span the whole plane. On the corrected potential one of them has 2 moves, of 2.9 and 2.8 Å, and advances by (5.7, 0.0) Å.", "barrier for exchange with a surface atom": "On the corrected potential the Ti atom that is pushed out ends 2.6 Å from where the adatom was."}, "sites_and_saddles_in_PBEsol": {"lowest site": {"place": "a long bridge (the lattice's own site)", "nearest_neighbours_A": "2 Ta at 2.34, 1 Ta at 2.65", "height_over_the_clean_slab's_outermost_atom_A": 1.6, "most_displaced_atom_of_the_slab": "Ti, by 0.12 Å", "adatom's_Bader_charge_e": -0.72, "adatom's_Hirshfeld_moment_muB": 0.0, "change_in_the_work_function_eV": -0.16, "atoms_around_the_adatom_A": "Co 0.00 0.00 0.00; Ta 0.84 1.44 -1.64; Ta -1.08 -1.27 -1.64; Ta 1.77 -1.25 -1.53; Ti -1.97 1.39 -1.50; Ta -0.12 0.08 -3.86"}, "saddle of the hop": {"energy_over_the_lowest_site_eV": 0.606, "place": "a short bridge", "nearest_neighbours_A": "1 Ta at 2.29, 1 Ta at 2.30", "height_over_the_clean_slab's_outermost_atom_A": 1.7, "most_displaced_atom_of_the_slab": "Ti, by 0.23 Å", "adatom's_Bader_charge_e": -0.66, "adatom's_Hirshfeld_moment_muB": 0.0, "change_in_the_work_function_eV": -0.16, "adatom's_rough_share_of_the_motion_along_the_path": 0.92, "atoms_around_the_adatom_A": "Co 0.00 0.00 0.00; Ta -1.50 0.15 -1.73; Ta 1.51 0.07 -1.73; Ti -0.39 -2.39 -1.58; Ta 0.43 2.66 -1.61; Ta 2.42 -2.64 -1.69; Ti -2.39 2.87 -1.67; Ta 0.48 -1.24 -3.94"}, "saddle of the exchange": {"energy_over_the_lowest_site_eV": 1.069, "nearest_neighbours_A": "2 Ta at 2.25, 1 Ti at 2.28, 1 Ta at 2.54", "height_over_the_clean_slab's_outermost_atom_A": 0.4, "most_displaced_atom_of_the_slab": "Ta, by 0.54 Å", "adatom's_Bader_charge_e": -1.04, "adatom's_Hirshfeld_moment_muB": 0.0, "change_in_the_work_function_eV": 0.09, "adatom's_rough_share_of_the_motion_along_the_path": 0.58, "atoms_around_the_adatom_A": "Co 0.00 0.00 0.00; Ta -1.73 -1.40 -0.33; Ta 0.75 2.10 -0.33; Ti 1.86 -1.30 -0.21; Ta -0.38 0.27 -2.50; Ta -2.20 1.56 -0.41; Ta 0.57 -2.41 -2.54; Ta 2.47 0.27 -2.54; Ta -0.32 -3.84 -0.37; Ta 3.52 1.59 -0.37; Ta -3.20 0.24 -2.59; Ta -1.28 2.95 -2.59"}, "end of the exchange": {"nearest_neighbours_A": "1 Ti at 2.07, 1 Ta at 2.51, 1 Ta at 2.52", "height_over_the_clean_slab's_outermost_atom_A": -0.37, "most_displaced_atom_of_the_slab": "Ti, by 1.73 Å, with its neighbours 1 Co at 2.07, 1 Ta at 2.86 Å", "place": "in the place of the atom that it pushed out", "adatom's_Bader_charge_e": -1.13, "adatom's_Hirshfeld_moment_muB": 0.0, "change_in_the_work_function_eV": -0.45, "atoms_around_the_adatom_A": "Co 0.00 0.00 0.00; Ti 0.46 0.65 1.91; Ta -0.96 -1.36 -1.88; Ta 0.96 1.36 -1.88; Ta 0.94 -2.46 0.34; Ta -2.63 0.07 0.34; Ta 2.83 0.00 0.38; Ta -0.94 2.67 0.38; Ta 1.93 -1.33 -1.89; Ta -1.89 1.37 -1.89; Ta 1.86 2.63 0.39; Ta -1.88 -2.66 0.38; Ta 0.01 0.02 -4.14"}, "other site 1": {"energy_over_the_lowest_site_eV": 0.058, "place": "a long bridge (the lattice's own site)", "nearest_neighbours_A": "1 Ti at 2.22, 1 Ta at 2.37, 2 Ta at 2.70", "height_over_the_clean_slab's_outermost_atom_A": 1.56, "most_displaced_atom_of_the_slab": "Ta, by 0.12 Å", "adatom's_Bader_charge_e": -0.73, "adatom's_Hirshfeld_moment_muB": 0.0, "change_in_the_work_function_eV": -0.14, "atoms_around_the_adatom_A": "Co 0.00 0.00 0.00; Ti -0.88 -1.25 -1.61; Ta 1.03 1.45 -1.57; Ta -1.79 1.38 -1.49; Ta 1.89 -1.23 -1.49; Ta 0.08 0.11 -3.82"}}, "clean_surface": {"work_function_eV": {"PBEsol": 4.75, "r²SCAN+rVV10": 4.79, "RPBE": 4.51}, "top_layer's_d_band_centre_from_the_Fermi_level_eV": {"PBEsol": {"Ta": 1.14, "Ti": 1.35}}, "largest_Hirshfeld_moment_of_an_atom_muB": {"PBEsol": 0.0, "r²SCAN+rVV10": 1.17, "RPBE": 0.0}}, "free_atom": {"moment_muB": {"PBEsol": 3.0, "r²SCAN+rVV10": 3.0, "RPBE": 3.0}}, "notes_on_the_results": {"doubts": ["The methods give the adatom unlike spins at its lowest site, with 0.0 μB in PBEsol, 1.6 μB in r²SCAN+rVV10 and 0.5 μB in RPBE.", "The clean slab is magnetic in r²SCAN+rVV10 (up to 1.17 μB on an atom), but not in PBEsol and RPBE. That magnetism may be an error of the functional, which its values then carry."]}, "run_times": ["r²SCAN+rVV10 relaxation of a bulk metal in the DFT code (1 atoms): 12 s on 8 vCPUs (AMD EPYC).", "r²SCAN+rVV10 relaxation of a clean slab (64 atoms): 2,977 s on 16 vCPUs (AMD EPYC).", "PBEsol relaxation of a bulk metal in the DFT code (1 atoms): 8 s on 8 vCPUs (AMD EPYC).", "PBEsol relaxation of a clean slab, 2 runs (64 atoms): 382 to 608 s each on 16 vCPUs (AMD EPYC, Intel Xeon).", "search for sites and paths on the learned potential PET-OMat-S v1.0.0 (65 atoms): 270 s on 8 vCPUs (AMD EPYC).", "PBEsol single points that steer the search in the DFT code, 7 runs (65 atoms): 124 to 885 s each on 16 vCPUs (AMD EPYC, AMD EPYC 9755, Intel Xeon, Intel Xeon 6975P-C).", "search for sites and paths on the learned potential PET-OMAD-S v1.0.0, corrected to the DFT points so far, 4 runs (65 atoms): 246 to 341 s each on 8 vCPUs (AMD EPYC, Intel Xeon).", "PBEsol points that settle a minimum, and its search for lower states, in the DFT code, 3 runs (65 atoms): 903 to 1,515 s each on 16 vCPUs (AMD EPYC, Intel Xeon).", "PBEsol points that settle a saddle, and its search for lower states, in the DFT code, 4 runs (65 atoms): 1,103 to 3,078 s each on 16 vCPUs (AMD EPYC, Intel Xeon).", "PBEsol single point of a clean slab, with the search for lower states, in the DFT code (64 atoms): 521 s on 16 vCPUs (AMD EPYC).", "PBEsol states of a free atom in the DFT code (1 atoms): 26 s on 8 vCPUs (AMD EPYC).", "PBEsol single points for the adatom's vibrations in the DFT code, 2 runs (65 atoms): 643 to 656 s each on 16 vCPUs (AMD EPYC 9755, Intel Xeon Platinum 8488C).", "r²SCAN+rVV10 single point of a clean slab, with the search for lower states, in the DFT code (64 atoms): 3,176 s on 16 vCPUs (AMD EPYC 9755).", "r²SCAN+rVV10 states of a free atom in the DFT code (1 atoms): 152 s on 8 vCPUs (AMD EPYC).", "r²SCAN+rVV10 points that settle a minimum, and its search for lower states, in the DFT code, 2 runs (65 atoms): 4,323 to 5,391 s each on 16 vCPUs (AMD EPYC, Intel Xeon).", "r²SCAN+rVV10 points that settle a saddle, and its search for lower states, in the DFT code, 3 runs (65 atoms): 5,213 to 16,001 s each on 16 vCPUs (AMD EPYC, Intel Xeon).", "RPBE relaxation of a bulk metal in the DFT code (1 atoms): 9 s on 8 vCPUs (AMD EPYC).", "RPBE relaxation of a clean slab, 2 runs (64 atoms): 286 to 1,716 s each on 16 vCPUs (Intel Xeon).", "RPBE single point of a clean slab, with the search for lower states, in the DFT code (64 atoms): 884 s on 16 vCPUs (Intel Xeon).", "RPBE states of a free atom in the DFT code (1 atoms): 30 s on 8 vCPUs (AMD EPYC).", "RPBE points that settle a minimum, and its search for lower states, in the DFT code, 2 runs (65 atoms): 1,829 to 2,360 s each on 16 vCPUs (Intel Xeon).", "RPBE points that settle a saddle, and its search for lower states, in the DFT code, 3 runs (65 atoms): 974 to 1,428 s each on 16 vCPUs (AMD EPYC, Intel Xeon)."]}